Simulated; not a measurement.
{"formula": "Ca2PtCu4Ge3", "space_group": "P-4m2", "property": "electric field gradients and quadrupole couplings", "method": {"name": "r²SCAN", "program": "dft", "known_error": "These runs use's own PAW data, which differ from the ground state's."}, "notes": ["The gradients are for atoms at rest. Vzz is the tensor's principal value of largest size. A coupling is the size of eQVzz/h, for the isotope's tabulated quadrupole moment Q (Stone, IAEA, INDC(NDS)-0833, 2021). A site's number counts its element's sites in the structure's order.", "Spin–orbit coupling is left out, which can move the gradients at and beside Pt. In our tests it moved some heavy elements' by next to nothing, and Bi's in Bi₂Se₃ by over half.", "We haven't compared a gradient at Pt with measurement, so the known error doesn't cover it."], "caution": "Some of these results are doubtful; see the notes after them.", "structure": {"cell": {"a": 4.084, "c": 10.279}, "sites": [["Ca", "2g", 0, 0.5, 0.2518], ["Pt", "1a", 0, 0, 0], ["Cu", "1c", 0.5, 0.5, 0.5], ["Cu", "1d", 0, 0, 0.5], ["Cu", "2g", 0, 0.5, 0.8584], ["Ge", "1b", 0.5, 0.5, 0], ["Ge", "2g", 0, 0.5, 0.6288]], "relaxed_in": "r²SCAN", "starting_structure": "a calculated one from the Alexandria database"}, "values": {"sites": {"Ca": {"Vzz_1e21_V_per_m2": 0.5, "asymmetry": 0.66, "isotope": "43Ca", "quadrupole_coupling_size_MHz": 0.495, "highest_NQR_line_MHz": 0.101}, "Pt": {"Vzz_1e21_V_per_m2": 5.89, "asymmetry": 0.0, "Vzz_axis": "along c"}, "Cu1": {"Vzz_1e21_V_per_m2": null}, "Cu2": {"Vzz_1e21_V_per_m2": 0.64, "asymmetry": 0.0, "isotope": "63Cu", "quadrupole_coupling_size_MHz": 3.43, "highest_NQR_line_MHz": 1.71}, "Cu3": {"Vzz_1e21_V_per_m2": 2.98, "asymmetry": 0.15, "isotope": "63Cu", "quadrupole_coupling_size_MHz": 15.8, "highest_NQR_line_MHz": 7.95}, "Ge1": {"Vzz_1e21_V_per_m2": -4.13, "asymmetry": 0.0, "isotope": "73Ge", "quadrupole_coupling_size_MHz": 19.6, "highest_NQR_line_MHz": 3.26}, "Ge2": {"Vzz_1e21_V_per_m2": null}}}, "ground_state": {"method": "r²SCAN", "program": "dft", "energy_above_hull_meV_per_atom": 99, "magnetic_order": "none"}, "notes_on_the_results": {"notes": ["In 10²¹ V/m², Vzz comes out as +0.04 (asymmetry 0.00) at Cu1 and +0.46 (asymmetry 0.68) at Ge2. That isn't given as a value, since it changes much with the k-points.", "At Pt, a coarser mesh of k-points changes the gradient by 6%.", "By Löwdin's projections in the DFT code, Pt's d orbitals hold 9.16 electrons, and dxy + dx²−y² − (dxz + dyz)/2 − dz² is −0.08, with z along the axis of Vzz. These counts move charge from anions to cations, so they compare only between sites with like neighbours, and to about 0.03 electron. A positive imbalance makes Vzz more positive, but uneven p orbitals, which aren't counted, often outweigh it.", "The gradient at Pt is what is left of large parts that cancel.", "At Ca, Cu2, Cu3 and Ge1, a coarser mesh of k-points may change the gradient by up to a quarter, or by 0.04 × 10²¹ V/m² where it is small."]}, "run_times": {"this_property": ["r²SCAN single point with electric field gradients (10 atoms, 2,312 k-points): 2.1 min on 4 vCPUs (Intel Xeon).", "r²SCAN single point with electric field gradients on a coarser k-mesh as a check (10 atoms, 1,152 k-points): 94 s on 4 vCPUs (Intel Xeon).", "r²SCAN single point (10 atoms, 486 k-points): 87 s on 4 vCPUs (Intel Xeon).", "Together these used 20 vCPU-minutes."]}}